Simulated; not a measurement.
{"formula": "K4HfO4", "space_group": "P-1", "property": "electric field gradients and quadrupole couplings", "method": {"name": "r²SCAN", "program": "dft", "known_error": "In our tests on 74 crystals, 83 quadrupole couplings of various elements lay typically 10% from the measured ones, and within 25% four times in five, though small ones can be far off."}, "notes": ["The gradients are for atoms at rest. Vzz is the tensor's principal value of largest size. A coupling is the size of eQVzz/h, for the isotope's tabulated quadrupole moment Q (Stone, IAEA, INDC(NDS)-0833, 2021). A site's number counts its element's sites in the structure's order.", "Spin–orbit coupling is left out, which can move the gradients at and beside Hf. In our tests it moved some heavy elements' by next to nothing, and Bi's in Bi₂Se₃ by over half.", "The remaining notes are on the crystal's structure and ground state.", "The gap in r²SCAN is typically 20 to 30% too narrow, by our tests."], "caution": "Some of these results are doubtful; see the notes after them.", "values": {"sites": {"K1": {"Vzz_1e21_V_per_m2": 3.88, "asymmetry": 0.62, "Vzz_axis": "at 76° to its shortest bond (to O)", "isotope": "39K", "quadrupole_coupling_size_MHz": 5.65, "highest_NQR_line_MHz": 3.0}, "K2": {"Vzz_1e21_V_per_m2": -2.64, "asymmetry": 0.56, "Vzz_axis": "at 33° to its shortest bond (to O)", "isotope": "39K", "quadrupole_coupling_size_MHz": 3.85, "highest_NQR_line_MHz": 2.02}, "K3": {"Vzz_1e21_V_per_m2": -2.11, "asymmetry": 0.66, "Vzz_axis": "towards a neighbouring O", "isotope": "39K", "quadrupole_coupling_size_MHz": 3.07, "highest_NQR_line_MHz": 1.65}, "K4": {"Vzz_1e21_V_per_m2": 2.85, "asymmetry": 0.26, "Vzz_axis": "at 77° to its shortest bond (to O)", "isotope": "39K", "quadrupole_coupling_size_MHz": 4.15, "highest_NQR_line_MHz": 2.1}, "Hf": {"Vzz_1e21_V_per_m2": -10.8, "asymmetry": 0.57, "isotope": "177Hf", "quadrupole_coupling_size_MHz": 880, "highest_NQR_line_MHz": 182}, "O1": {"Vzz_1e21_V_per_m2": 1.04, "asymmetry": 0.99, "isotope": "17O", "quadrupole_coupling_size_MHz": 0.642, "highest_NQR_line_MHz": 0.17}, "O2": {"Vzz_1e21_V_per_m2": -2.21, "asymmetry": 0.38, "isotope": "17O", "quadrupole_coupling_size_MHz": 1.37, "highest_NQR_line_MHz": 0.4}, "O3": {"Vzz_1e21_V_per_m2": -1.78, "asymmetry": 0.08, "isotope": "17O", "quadrupole_coupling_size_MHz": 1.1, "highest_NQR_line_MHz": 0.329}, "O4": {"Vzz_1e21_V_per_m2": -1.42, "asymmetry": 0.52, "isotope": "17O", "quadrupole_coupling_size_MHz": 0.88, "highest_NQR_line_MHz": 0.252}}}, "structure": {"cell": {"a": 6.534, "b": 6.528, "c": 9.774, "alpha": 71.92, "beta": 80.25, "gamma": 67.09}, "sites": [["K", "2i", 0.2245, 0.4582, 0.114], ["K", "2i", 0.2391, 0.2603, 0.523], ["K", "2i", 0.2656, 0.9059, 0.329], ["K", "2i", 0.2724, 0.0145, 0.941], ["Hf", "2i", 0.2791, 0.6548, 0.7449], ["O", "2i", 0.0371, 0.7924, 0.8746], ["O", "2i", 0.145, 0.6565, 0.5799], ["O", "2i", 0.4584, 0.3443, 0.8557], ["O", "2i", 0.466, 0.8439, 0.6933]], "relaxed_in": "r²SCAN", "starting_structure": "a calculated one from the Materials Project"}, "ground_state": {"method": "r²SCAN", "program": "dft", "energy_above_hull_meV_per_atom": 0, "magnetic_order": "none"}, "notes_on_the_results": {"notes": ["Where the asymmetry is near 1, Vzz's sign and axis say little."]}, "run_times": {"this_property": ["r²SCAN single point with electric field gradients (18 atoms, 120 k-points): 20 s on 16 vCPUs (Intel Xeon)."]}}